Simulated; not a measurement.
{"formula": "Cs3IrF7", "space_group": "P4/mbm", "property": "relaxed structure and formation energy", "method": {"name": "r²SCAN", "program": "Our DFT code, and our DFT code for spin–orbit coupling, in r²SCAN's locally collinear form", "known_error": "On oxides and halides in our tests, it missed measured formation enthalpies by 0.07 eV per atom and volumes by 1% on average. Its competing phases and elements may have used any of our builds. Put on one zero, their energies agreed within 0.13 meV per atom in nine of ten, but about one magnetic run in fifty ended in another state."}, "notes": ["A learned potential took the relaxation's first steps, and DFT finished it. No distortion of lower symmetry was looked for, except any that an order of spins or orbitals brings, so the crystal may be unstable against one.", "The values with spin–orbit coupling rest on a further run, with no atom moved and the spins started along c. All the others leave it out. In our tests on six compounds, our DFT code and VASP differed by 0.01 eV per atom on average in the coupling's effect on the formation energy.", "The hull is built from a list of measured and predicted phases of these elements, in the same method. Most of those were relaxed by a learned potential and then loosely by DFT, which in a few left the potential's cell as it was.", "In our tests the cohesive energies of 22 transition metals missed by 0.4 eV per atom on average, and a compound carries its elements' errors in proportion.", "A label such as Cs1 counts that element's sites, in the structure's order.", "The formation energy is relative to bcc Cs, fcc Ir and F₂ molecules.", "Our list of phases has no other structure of this formula, so none was compared.", "The magnetic orders were compared without spin–orbit coupling, which is strong on Ir, and can change which is lowest.", "r²SCAN can choose the wrong magnetic order, or give one to a crystal that really has none."], "caution": "Some of these results are doubtful; see the notes after them.", "values": {"formation_energy_eV_per_atom": -2.52, "energy_above_hull_meV_per_atom": 1, "cohesive_energy_eV_per_atom": 3.91, "band_gap_eV": 0.52, "gap_is_direct": true, "least_direct_gap_eV": 0.52, "density_g_per_cm3": 5.32, "volume_Å3_per_atom": 20.54, "magnetic_order": "ferromagnetic", "kind_of_order_is_decided_in_this_method": false, "net_moment_μB_per_formula_unit": 1.0, "formation_energy_with_spin_orbit_eV_per_atom": -2.552, "band_gap_with_spin_orbit_eV": 0.82, "dimensions_of_bonding": 3, "is_polar": false, "nearest_neighbours_Å": {"Ir–F": 1.93, "Cs–F": 2.95}, "neighbours": {"Cs1": "14 F (4 at 3.16, 2 at 3.17 and 8 at 3.66 Å)", "Cs2": "10 F at 2.95 to 3.19 Å", "Ir": "6 F (2 at 1.93 and 4 at 1.95 Å) [IrF₆ octahedron]", "F1": "6 Cs (4 at 3.07 and 2 at 3.17 Å)", "F2": "1 Ir at 1.93 Å and 4 Cs (2 at 3.16 and 2 at 3.19 Å)", "F3": "1 Ir at 1.95 Å and 5 Cs (1 at 2.95, 2 at 3.17 and 2 at 3.66 Å)"}, "shortest_distances_of_other_pairs_Å": {"Cs–Ir": 3.88}, "lowest_mixture_of_other_formulas": [{"formula": "Cs2IrF6", "space_group": "P-3m1", "share_of_atoms": 0.818, "formation_energy_eV_per_atom": -2.447, "structure_is_from": "the Materials Project"}, {"formula": "CsF", "space_group": "Fm-3m", "share_of_atoms": 0.182, "formation_energy_eV_per_atom": -2.856, "structure_is_from": "the Materials Project"}], "energy_above_that_mixture_meV_per_atom": 1}, "structure": {"cell": {"a": 8.437, "c": 6.347}, "sites": [["Cs", "2a", 0, 0, 0], ["Cs", "4h", 0.1875, 0.6875, 0.5], ["Ir", "2d", 0, 0.5, 0], ["F", "2b", 0, 0, 0.5], ["F", "4g", 0.1615, 0.6615, 0], ["F", "8k", 0.3849, 0.8849, 0.2193]], "relaxed_in": "r²SCAN", "before_relaxation": {"source": "a calculated one from the Alexandria database", "space_group": "P4/mbm", "cell": {"a": 8.672, "c": 6.392}, "sites": [["Cs", "2a", 0, 0, 0], ["Cs", "4h", 0.1919, 0.6919, 0.5], ["Ir", "2d", 0, 0.5, 0], ["F", "2b", 0, 0, 0.5], ["F", "4g", 0.1611, 0.6611, 0], ["F", "8k", 0.3888, 0.8888, 0.2225]]}}, "notes_on_the_results": {"notes": ["The lowest orders that were compared lie within 1 meV per magnetic atom of each other, so in this method the crystal would order only below about 10 K, if at all, unless other pairs of spins couple more strongly.", "The relaxed crystal is itself among the listed phases, one from Alexandria.", "The magnetic order is undecided, since the lowest states are too close to rank with confidence.", "The band gap is direct, at Z. Both edges of the gap belong to the minority spin.", "Without a U, the gap in r²SCAN of a compound with moments on an open d shell can be several times too narrow.", "Spin–orbit coupling takes its largest spin moment from 0.52 to 0.10 μB.", "The two runs' gaps are 0.85 eV with the coupling and 0.55 eV without it, and the gap that is given adds that change to the ground state's own.", "With spin–orbit coupling, Ir's spin density can point many ways within each atom, and r²SCAN has no unique form for that. The run with it takes the locally collinear form, which follows the spin's direction at each point. The gap and Ir's spin can depend strongly on that choice, and on the code. The projected form, which is our DFT code's default and takes only the spin along one axis, tends to give narrower gaps, and the multicollinear form wider ones. None is known to be the most accurate. We haven't tested this form's energies or densities of states against another code."]}, "run_times": {"relaxation_and_ground_state": ["The learned potential PET-MAD, first guess at the structure, which DFT may not use (22 atoms): 16 s on 4 vCPUs (AMD EPYC).", "Our DFT code, r²SCAN single point, 12 runs: from 7 s (22 atoms, 36 k-points, light settings) to 46 s (22 atoms, 128 k-points, spin-polarised) on 4 vCPUs, summing to 5.2 min.", "Our DFT code, r²SCAN relaxation (22 atoms, 54 k-points, spin-polarised, 5 steps): 63 s on 4 vCPUs (Intel Xeon 6975P-C).", "Our DFT code, r²SCAN single point with band energies, 2 runs (22 atoms, 96 k-points, spin-polarised): 24 s (bands at 7 k-points) and 61 s (bands at 57 k-points) on 4 vCPUs (AMD EPYC 9R45).", "Our DFT code, r²SCAN single point with band energies (22 atoms, 96 k-points, bands at 17 k-points, spin-polarised): 17 s on 16 vCPUs (AMD EPYC).", "Our DFT code, r²SCAN single point with band energies (22 atoms, 36 k-points, bands at 12 k-points, spin-polarised): 40 s on 16 vCPUs (Intel Xeon).", "Our DFT code, r²SCAN+SOC single point with band energies (22 atoms, 36 k-points, bands at 12 k-points, with a search for the band edges over many further k-points): 90 s on 16 vCPUs (Intel Xeon).", "Together these used 71 vCPU-minutes."]}}